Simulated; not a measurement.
{"formula": "CsIn2NpI6", "space_group": "R3", "property": "Mössbauer parameters", "of": {"nucleus": "237Np"}, "method": {"name": "r²SCAN", "program": "dft", "known_error": "In our tests its isomer shifts missed 6 measured ones by 6 mm/s on average, of a range of 92."}, "notes": ["The parameters are for atoms at rest. They are calculated with harder PAW data than usual. Velocities are for the γ ray of 59.54 keV. They are calculated without the U, on the structure and in the magnetic order that r²SCAN+U gave. The coupling is eQVzz, for the ground level's tabulated quadrupole moment Q of +3886 mb (Stone, IAEA, INDC(NDS)-0833, 2021).", "The isomer shift is against NpAl₂, from the density at the nucleus by a straight line that is fitted to the measured shifts of 6 sites. So few sites, of which only one is in a metal, make the known error itself unsure. The one of Np(VI) was missed by 16 mm/s when it was left out of the fit. We haven't compared this nucleus's calculated couplings with measured ones.", "Spin–orbit coupling is left out, which can move the gradients at and beside In, Np and I. In our tests it moved some heavy elements' by next to nothing, and Bi's in Bi₂Se₃ by over half.", "The gradients are those of the magnetic state, whose order, uneven filling of the orbitals or slight distortion can give a site a gradient or an asymmetry that the structure's symmetry forbids.", "The remaining notes are on the crystal's structure and ground state.", "The ground state's moments on neptunium are the spins alone, without the orbital moments that spin–orbit coupling brings. The real moments on neptunium, and their order, may be quite different, or they may vanish.", "r²SCAN+U can choose the wrong magnetic order, or give one to a crystal that really has none."], "caution": "The crystal's structure or ground state is in some doubt; see the notes after the results.", "values": {"sites": {"Np": {"isomer_shift_mm_per_s": 29, "quadrupole_coupling_mm_per_s": null}}}, "structure": {"cell": {"a": 8.704, "c": 23.359}, "sites": [["Cs", "3a", 0, 0, 0], ["In", "3a", 0, 0, 0.1934], ["In", "3a", 0, 0, 0.7097], ["Np", "3a", 0, 0, 0.5187], ["I", "9b", 0.0415, 0.3615, 0.1113], ["I", "9b", 0.0863, 0.725, 0.2722]], "relaxed_in": "r²SCAN+U (U = 1 eV on Np)", "starting_structure": "a calculated one from the Alexandria database"}, "ground_state": {"method": "r²SCAN+U", "program": "dft", "energy_above_hull_meV_per_atom": 40, "magnetic_order": "ferromagnetic", "kind_of_order_is_decided_in_this_method": false}, "notes_on_the_results": {"notes": ["At Np the calculation gives a quadrupole coupling eQVzz of −13.57 mm/s, from Vzz = −6.94 along c and η = 0, with Vzz in 10²¹ V/m².", "No quadrupole coupling is given as a value, since the f shell may be partly filled, and this calculation can't be relied on for which of its orbitals are filled.", "No hyperfine field is given, since at Np it usually comes mostly from the 5f electrons' orbital moment, which needs spin–orbit coupling.", "The remaining notes are on the crystal's structure and ground state.", "The magnetic order is undecided, since the lowest states are too close to rank with confidence. The spins lie 8.7 Å or more apart and hardly couple, so they would be paramagnetic at all but the lowest temperatures.", "The electrons with a U may settle in several states, and this is the lowest that a search found in this cell."]}, "run_times": {"this_property": ["r²SCAN single point (10 atoms, 25 k-points, spin-polarised): 51 s on 4 vCPUs (Intel Xeon).", "r²SCAN single point (10 atoms, 98 k-points, spin-polarised): 67 s on 16 vCPUs (Intel Xeon).", "r²SCAN single point with electric field gradients (10 atoms, 98 k-points, spin-polarised, 800 eV cutoff): 3.3 min on 16 vCPUs (Intel Xeon).", "Together these used 74 vCPU-minutes."]}}